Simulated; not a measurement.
{"formula": "MoS2", "space_group": "R3m", "property": "a dopant's or impurity's charge states, levels and formation energy", "of": {"defect": "interstitial H"}, "series": ["Guests between the atoms in MoS2 (R3m)", "H between the atoms in different crystals"], "results": {"r²SCAN+rVV10": {"method": {"name": "r²SCAN+rVV10 supercell at one k-point, searched from several starting structures in PBEsol, corrected for its size, and set against HSE06's band edges, with the energies of the states that are stable or nearly so from a larger supercell of 96 atoms at four k-points", "program": "VASP 6.6.1 for the supercells and the alignment of the band edges, and our DFT code for the host's permittivities, gap in HSE06 and competing phases, with our own scripts for the search, the relaxations and the size correction", "known_error": "As it's run here, this method wasn't tested against measurement for this sort of defect. Formation energies were checked only for 8 interstitial 3d metals in Si, and were 0.43 eV (16%) from measured ones on average, and mostly too low.", "formation_energies": "They are VASP's, all shifted by under 0.01 eV, which is our DFT code's difference from it on single points at a charge of +1, each with its own elements. That is because VASP's PAW files here are lighter."}, "values": {"host_band_gap_in_HSE06_eV": 1.43, "stable_charges": [1, 0, -1], "transition_levels": [{"charges": "+1/0", "above_valence_band_eV": 0.95, "below_conduction_band_eV": 0.48}, {"charges": "0/-1", "above_valence_band_eV": 1.12, "below_conduction_band_eV": 0.3}], "formation_energy_with_fermi_level_at_valence_band_top_eV": {"+1": 1.33, "0": 2.28, "-1": 3.4}, "formation_energy_with_fermi_level_in_mid_gap_eV": 2.05, "growth_for_these_energies": {"favours_the_defect": "most", "chemical_potentials_from_elements_at_0_K_eV": {"H": -0.71}, "in_equilibrium_with": ["H₂ gas at 1000 K and 1 bar"]}, "unpaired_electrons": {"+1": 0, "0": 1, "-1": 0}, "capture_of_a_carrier": {"check_of_the_relaxation_energy": {"method": "r²SCAN+rVV10 in VASP, on its own structures, corrected for each cell's size", "in_the_first_supercell_at_one_k_point_eV": 0.55, "in_96_atoms_with_four_k_points_eV": 0.59}, "charge_before": 0, "captures": "hole", "zero_phonon_line_eV": 0.95, "relaxation_energy_eV": 0.55, "mean_phonon_energy_meV": null, "huang_rhys_factor": null, "classical_barrier_to_nonradiative_capture_eV": null, "emission_peak_if_radiative_eV": null, "emission_width_at_300_K_eV": null}}, "bader_charges": {"method": "Bader's partition of r²SCAN+rVV10's density in our DFT code, on VASP's structures and spins, in units of e. They are usually much smaller than formal charges.", "by_the_cell's_charge": {"+1": {"guest": 0.15, "nearest_neighbours": [{"element": "S", "count": 1, "mean_charge": -0.5, "in_the_perfect_crystal": -0.66}]}, "0": {"guest": 0.05, "nearest_neighbours": [{"element": "S", "count": 1, "mean_charge": -0.47, "in_the_perfect_crystal": -0.66}]}, "−1": {"guest": -0.02, "nearest_neighbours": [{"element": "S", "count": 1, "mean_charge": -0.46, "in_the_perfect_crystal": -0.66}]}}}, "second_code": {"method": "Our DFT code repeated the stable states in r²SCAN+rVV10 as single points on VASP's structures and spins, with its own PAW files and its own energies of the elements. It then searched each for a lower electronic state, with the spin free and the atoms held. The structures, the band edges, any change in a larger supercell and any hydrogen-like estimate are taken from the first calculation, so those aren't checked.", "levels_above_valence_band": {"(+1/0)": {"VASP_eV": 0.95, "dft_eV": 0.95, "difference_as_percent_of_the_gap": 0.3}, "(0/−1)": {"VASP_eV": 1.12, "dft_eV": 1.12, "difference_as_percent_of_the_gap": -0.4}}, "formation_energy_from_the_elements_in_mid_gap": {"VASP_eV": 1.34, "dft_eV": 1.34, "difference_as_percent": -0.2}, "search_by_charge": {"+1": "It found no state more than 0.05 eV lower.", "0": "It found no state more than 0.05 eV lower.", "−1": "It found no state more than 0.05 eV lower."}}, "g0w0": {"method": "Our DFT code ran G₀W₀ from r²SCAN, without spin–orbit coupling, on the host's own cell, with a k-mesh of 9×9×4, and on the defect's closed shells, with the supercell's 48 sites and one k-point. A closed shell's quasiparticle gives the level with the atoms held, and our own code corrects that for the cell's size, taking its charge as a point. It also adds the change that treating the layers as dielectric slabs makes to r²SCAN+rVV10's level in that cell. VASP's energy of the relaxation that follows is added where an electron leaves, and subtracted where one arrives. A level that takes several electrons at once is the mean of its steps. These levels weren't converged in the cell's size or checked against measurements, and a d or f level can depend strongly on the functional from which G₀W₀ starts.", "host's_gap_eV": 1.37, "levels": {"(+1/0)": {"r²SCAN+rVV10's_level_as_percent_of_HSE06's_gap": 66, "G₀W₀'s_level_above_its_valence_band_eV": 0.85, "as_percent_of_its_gap": 62, "steps": [{"from_charge": 1, "to_charge": 0, "G₀W₀'s_level_with_the_atoms_held_eV": 1.04, "r²SCAN+rVV10's_relaxation_energy_eV": 0.21, "change_in_a_larger_supercell_eV": 0.03}]}, "(0/−1)": {"r²SCAN+rVV10's_level_as_percent_of_HSE06's_gap": 79, "G₀W₀'s_level_above_its_valence_band_eV": 1.07, "as_percent_of_its_gap": 78, "steps": [{"from_charge": -1, "to_charge": 0, "G₀W₀'s_level_with_the_atoms_held_eV": 0.97, "r²SCAN+rVV10's_relaxation_energy_eV": 0.08, "change_in_a_larger_supercell_eV": 0.02}]}}}}, "HSE06": {"method": {"name": "HSE06 supercell at one k-point, with the atoms relaxed from where r²SCAN+rVV10 left them after a search in PBEsol, and corrected for its size, with r²SCAN+rVV10's changes of energy in a larger supercell of 96 atoms at four k-points", "program": "Our DFT code, after the semilocal runs in VASP 6.6.1, with our own scripts for the search, the relaxations and the size correction", "known_error": "As it's run here, this method wasn't tested against measurement for this sort of defect."}, "values": {"host_band_gap_eV": 1.3, "stable_charges": [1, 0, -1], "transition_levels": [{"charges": "+1/0", "above_valence_band_eV": 0.9, "below_conduction_band_eV": 0.4}, {"charges": "0/-1", "above_valence_band_eV": 1.1, "below_conduction_band_eV": 0.19}], "capture_of_a_carrier": {"check_of_the_relaxation_energy": {"method": "r²SCAN+rVV10 in VASP, on its own structures, corrected for each cell's size", "in_the_first_supercell_at_one_k_point_eV": 0.55, "in_96_atoms_with_four_k_points_eV": 0.59}, "charge_before": 0, "captures": "hole", "zero_phonon_line_eV": 0.9, "relaxation_energy_eV": 0.67, "mean_phonon_energy_meV": null, "huang_rhys_factor": null, "classical_barrier_to_nonradiative_capture_eV": null, "emission_peak_if_radiative_eV": null, "emission_width_at_300_K_eV": null}}}, "DD-RSH-CAM": {"method": {"name": "DD-RSH-CAM supercell at one k-point, with the atoms relaxed from where r²SCAN+rVV10 left them after a search in PBEsol, and corrected for its size, with r²SCAN+rVV10's changes of energy in a larger supercell of 96 atoms at four k-points", "program": "Our DFT code, after the semilocal runs in VASP 6.6.1, with our own scripts for the search, the relaxations and the size correction", "known_error": "As it's run here, this method wasn't tested against measurement for this sort of defect."}, "values": {"host_band_gap_eV": 1.32, "stable_charges": [1, 0, -1], "transition_levels": [{"charges": "+1/0", "above_valence_band_eV": 0.88, "below_conduction_band_eV": 0.44}, {"charges": "0/-1", "above_valence_band_eV": 1.09, "below_conduction_band_eV": 0.23}], "capture_of_a_carrier": {"check_of_the_relaxation_energy": {"method": "r²SCAN+rVV10 in VASP, on its own structures, corrected for each cell's size", "in_the_first_supercell_at_one_k_point_eV": 0.55, "in_96_atoms_with_four_k_points_eV": 0.59}, "charge_before": 0, "captures": "hole", "zero_phonon_line_eV": 0.88, "relaxation_energy_eV": 0.67, "mean_phonon_energy_meV": null, "huang_rhys_factor": null, "classical_barrier_to_nonradiative_capture_eV": null, "emission_peak_if_radiative_eV": null, "emission_width_at_300_K_eV": null}}}}, "agreement": "The functionals r²SCAN+rVV10, HSE06 and DD-RSH-CAM agree that this defect can turn positive (a donor level) or negative (an acceptor level), and that it is stable at a charge of +1, 0 and −1. A level counts here however deep it is, and needn't dope the crystal. Of the levels that can be compared, (0/−1) differs most: r²SCAN+rVV10, HSE06 and DD-RSH-CAM put it 78%, 85% and 83% of the way up their gaps, and differ by 7% of the gap. These results aren't independent: the hybrids start from r²SCAN+rVV10's structures and spins, or from each other's, and try no other charge, and r²SCAN+rVV10 takes HSE06's band edges.", "formation_energy_from_the_elements_in_mid_gap": {"about": "The guest comes from its element at 0 K, and any atom that it replaces returns to its own, so no compound limits their chemical potentials. The Fermi level is in the middle of HSE06's gap, and each method has its own lowest charge there. The elements have r²SCAN's structures and magnetic orders in each method, but for weak moments and moves worth under 0.05 eV, and any change that r²SCAN found in a larger supercell is added in each. Unless it's noted otherwise, the r²SCAN and rev-vdW-DF2 values are VASP's, shifted by our DFT code's difference from it on single points in r²SCAN. The HSE06 value comes from the same code and supercells as its levels, with no dispersion forces. The rev-vdW-DF2 value comes from single points in VASP on r²SCAN's structures and spins, at each charge within 0.5 eV of the lowest in r²SCAN. HSE06's and rev-vdW-DF2's formation energies haven't been checked against measurements.", "r²SCAN+rVV10": {"program": "VASP, shifted towards our DFT code", "charge": 1, "energy_eV": 1.34}, "HSE06": {"program": "our DFT code", "charge": 1, "energy_eV": 1.36, "by_charge_with_fermi_level_at_valence_band_top_eV": {"+1": 0.72, "0": 1.62, "−1": 2.72}}, "rev-vdW-DF2": {"program": "VASP, shifted towards our DFT code", "charge": 1, "energy_eV": 1.4}, "agreement": {"on_the_sign": "they agree", "spread_eV": 0.06, "spread_as_percent_of_the_mean_size": 4}}, "explaining_quantities": {"about": "These are for the first supercell, and the charges that came out stable, except those whose energy is only an estimate. Each functional relaxes from the last one's structure, and stops once it's predicted to gain under 8 meV more (16 in r²SCAN, after its first step), so distances may be a few hundredths of an Å off its own minimum, or still the last one's. One k-point can split bonds that should be equal, by as much as 6% for a soft centre in a narrow gap, and so a splitting of that size doesn't show a real distortion. A guest's move off its site may be false too. Orbitals are Kohn–Sham ones at the supercell's one k-point, which misses the band edges, and count from that functional's own valence-band top with no correction for the cell's charge, so they aren't transition levels. The nearest atoms needn't all be bonded.", "host_band_edges_on_r²SCAN+rVV10's_structure_with_the_mean_potentials_aligned": {"r²SCAN+rVV10": {"valence_band_top_eV": 0.0, "conduction_band_bottom_eV": 1.03}, "HSE06": {"valence_band_top_eV": -0.29, "conduction_band_bottom_eV": 1.14}}, "host_static_permittivity_in_r²SCAN_principal_values": [5.9, 14.9, 14.9], "r²SCAN+rVV10": {"moments_and_shares": "within VASP's atomic spheres", "by_charge": {"+1": {"no_atom_moved_in_this_functional": true, "nearest_atoms_Å": {"S": [1.38, 2.52, 2.6, 2.61]}, "largest_move_of_a_host_atom_Å": 0.1, "the_cell's_moment_μB": 0, "highest_filled_orbital": {"eV": -0.57, "percent_on_the_guest": 0}, "lowest_empty_orbital": {"eV": 1.01, "percent_on_the_guest": 2}}, "0": {"nearest_atoms_Å": {"S": [1.39, 2.55, 2.57, 2.57]}, "largest_move_of_a_host_atom_Å": 0.14, "the_cell's_moment_μB": 1, "moment_on_the_guest_μB": 0.06, "highest_filled_orbital": {"eV": 0.19, "percent_on_the_guest": 6}, "lowest_empty_orbital": {"eV": 0.87, "percent_on_the_guest": 4}}, "-1": {"nearest_atoms_Å": {"S": [1.42, 2.38, 2.41, 2.62]}, "largest_move_of_a_host_atom_Å": 0.25, "the_cell's_moment_μB": 0, "highest_filled_orbital": {"eV": 0.49, "percent_on_the_guest": 5}, "lowest_empty_orbital": {"eV": 1.15, "percent_on_the_guest": 0}}}}, "HSE06": {"moments_and_shares": "Hirshfeld's and Voronoi's, in our DFT code", "by_charge": {"+1": {"nearest_atoms_Å": {"S": [1.36, 2.59, 2.62, 2.63]}, "largest_move_of_a_host_atom_Å": 0.1, "the_cell's_moment_μB": 0, "highest_filled_orbital": {"eV": -0.64, "percent_on_the_guest": 0}, "lowest_empty_orbital": {"eV": 1.44, "percent_on_the_guest": 0}}, "0": {"nearest_atoms_Å": {"S": [1.37, 2.57, 2.58, 2.59]}, "largest_move_of_a_host_atom_Å": 0.16, "the_cell's_moment_μB": 1, "moment_on_the_guest_μB": 0.07, "highest_filled_orbital": {"eV": -0.01, "percent_on_the_guest": 8}, "lowest_empty_orbital": {"eV": 1.35, "percent_on_the_guest": 7}}, "-1": {"nearest_atoms_Å": {"S": [1.4, 2.39, 2.41, 2.65]}, "largest_move_of_a_host_atom_Å": 0.27, "the_cell's_moment_μB": 0, "highest_filled_orbital": {"eV": 0.45, "percent_on_the_guest": 8}, "lowest_empty_orbital": {"eV": 1.53, "percent_on_the_guest": 0}}}}, "DD-RSH-CAM": {"moments_and_shares": "Hirshfeld's and Voronoi's, in our DFT code", "by_charge": {"+1": {"nearest_atoms_Å": {"S": [1.36, 2.6, 2.63, 2.64]}, "largest_move_of_a_host_atom_Å": 0.11, "the_cell's_moment_μB": 0, "highest_filled_orbital": {"eV": -0.61, "percent_on_the_guest": 0}, "lowest_empty_orbital": {"eV": 1.46, "percent_on_the_guest": 1}}, "0": {"nearest_atoms_Å": {"S": [1.38, 2.57, 2.58, 2.59]}, "largest_move_of_a_host_atom_Å": 0.15, "the_cell's_moment_μB": 1, "moment_on_the_guest_μB": 0.07, "highest_filled_orbital": {"eV": -0.03, "percent_on_the_guest": 9}, "lowest_empty_orbital": {"eV": 1.33, "percent_on_the_guest": 7}}, "-1": {"nearest_atoms_Å": {"S": [1.41, 2.39, 2.41, 2.64]}, "largest_move_of_a_host_atom_Å": 0.27, "the_cell's_moment_μB": 0, "highest_filled_orbital": {"eV": 0.43, "percent_on_the_guest": 8}, "lowest_empty_orbital": {"eV": 1.55, "percent_on_the_guest": 0}}}}}, "structure": {"host": {"relaxed_in": "r²SCAN+rVV10", "relaxed_by": "our DFT code", "cell": {"a": 3.175, "c": 18.585}, "sites": [["Mo", "3a", 0, 0, 0], ["S", "3a", 0, 0, 0.2497], ["S", "3a", 0, 0, 0.417]], "starting_structure": "a measured one from the Crystallography Open Database"}, "defect_in_r²SCAN+rVV10": {"supercell_vectors_Å": [[6.351, -3.667, -6.195], [0.0, 7.333, -6.195], [6.351, 3.667, 6.195]], "the_16_nearest_atoms_from_the_guest_by_charge_Å": {"+1": [["S", -0.06, 0.03, 1.38], ["S", 1.52, -0.88, -1.81], ["S", -0.07, 1.88, -1.8], ["S", -1.66, -0.88, -1.81], ["Mo", -0.07, 0.04, -3.36], ["Mo", -0.07, -1.84, 2.83], ["Mo", 1.56, 0.98, 2.83], ["S", 3.13, 0.04, 1.28], ["S", 1.53, -2.73, 1.28], ["Mo", -1.7, 0.98, 2.82], ["S", 1.53, 2.81, 1.27], ["S", -1.67, -2.73, 1.27], ["S", -1.67, 2.82, 1.27], ["S", -3.27, 0.04, 1.27], ["S", -0.07, -3.63, -1.8], ["S", 3.11, 1.87, -1.8]], "0": [["S", 0.83, 0.49, -1.0], ["S", 0.91, -1.29, 2.0], ["S", -0.68, 1.46, 2.0], ["S", -0.69, -2.22, -1.1], ["S", -2.28, 0.54, -1.1], ["Mo", 0.9, -1.3, -2.64], ["Mo", -0.69, 1.46, -2.63], ["S", -2.26, -1.29, 2.0], ["S", 2.5, 1.46, 1.99], ["S", 2.51, -2.21, -1.09], ["S", -0.67, 3.3, -1.09], ["Mo", -0.67, -0.37, 3.55], ["Mo", -2.26, -1.29, -2.66], ["Mo", 2.54, 1.48, -2.72], ["S", 4.09, 0.56, -1.11], ["S", 2.51, 3.28, -1.11]], "-1": [["S", 0.98, 0.58, -0.86], ["S", -0.48, -2.09, -1.03], ["S", -2.07, 0.66, -1.04], ["S", 1.13, -1.17, 2.06], ["S", -0.46, 1.59, 2.05], ["Mo", 1.1, -1.15, -2.56], ["Mo", -0.46, 1.57, -2.56], ["S", -2.04, -1.16, 2.06], ["Mo", -2.05, -1.17, -2.59], ["S", 2.72, -2.07, -1.04], ["S", -0.45, 3.43, -1.03], ["Mo", -0.45, -0.24, 3.61], ["S", 2.71, 1.59, 2.05], ["Mo", 2.74, 1.6, -2.71], ["S", -3.64, -2.08, -1.04], ["S", 1.11, 0.67, -4.14]]}}}, "notes": {"on all the methods": ["Charges from +1 to −1 were calculated, in a supercell of 48 atoms whose images lie 9.6 Å apart. There, at one mean-value k-point, away from Γ, VASP relaxed 61 defect structures with PBEsol, and then, with r²SCAN+rVV10, the best at each charge that the defect held. A relaxation stops, often at its first step in the second functional, once it is predicted to gain under 4 meV more in the first or 8 meV in the second (16 after its first step), and that gain is counted. One that runs out of steps may have up to 50 meV left. The size correction (after Kumagai and Oba) uses a static permittivity of 5.9 to 14.9 by axis. That correction takes the crystal as uniform, and served for the search's comparisons of sites, structures and spins in PBEsol and r²SCAN+rVV10, and for relaxation energies. For the formation energies and levels it was then replaced, in each functional and supercell, by a like correction for a Gaussian charge in a stack of dielectric slabs, one for each layer, with 0.7 Å of vacuum between them and the same overall permittivities. That includes a dipole across the nearest gap between layers, whose size was matched to the far atoms' potentials. None of the tests against measurements used the slabs. Of the structures in PBEsol, 36 began from random places, at charges of +1, 0 and −1. Where PBEsol left other forms near the best there, the lowest few were relaxed in r²SCAN+rVV10 too. Last, three in PBEsol began from the best structure of a nearby charge. That stage found no clearly lower state that is counted. Since the first supercell's size can decide between close structures, one more of them, at a charge of 0, was relaxed in r²SCAN+rVV10 in a larger one too. No clearly lower state came of that.", "Each layer's mean position in its plane was held, since in a supercell one defect can make whole layers slide, as it couldn't in a large crystal.", "Only its likeliest places and some random ones were calculated, so a lower one may have been missed.", "Only the nearest neighbours are listed, so longer bonds may be left out.", "Every value leaves out spin–orbit coupling, which in r²SCAN+rVV10 narrows the host's gap by 0.03 eV (3%).", "The host was relaxed with its symmetry kept. On a coarser k-mesh that both codes took, VASP's gap with the supercell's PAW files differs from our DFT code's in HSE06 by +0.014 eV (+1.0%), and in DD-RSH-CAM by +0.005 eV (+0.4%).", "DD-RSH-CAM's share of exact exchange comes from the electronic permittivity in r²SCAN, and wasn't made self-consistent. Fitted to the screening in the random-phase approximation on r²SCAN's bands, its inverse range is 1.39 Å⁻¹.", "The search can still miss a lower structure. In 91 settled defects of a random sample, twelve further random starting structures at each charge that they held lowered the least energy at some Fermi level by over 0.1 eV in 11, in r²SCAN's first supercell. The median of those falls was 0.4 eV (17% of the gap), and the largest 1.9 eV. Counting unstable charges too, 27 of 424 states fell by over 0.1 eV. This record's values include no such further random structures.", "To scale any error here, 0.1 eV is 7% of this crystal's gap in HSE06. The tests and other runs of ours that the methods' notes cite mostly used earlier builds of the programs."], "on r²SCAN+rVV10": ["Aligned by the mean electrostatic potential, HSE06's valence-band top lies 0.29 eV below r²SCAN+rVV10's, and its conduction-band bottom 0.11 eV above r²SCAN+rVV10's, whose gap is 1.03 eV with the supercell's settings. Unless it is said below, a deep level stays put while those edges move, so its depth changes by that edge's shift.", "With r²SCAN+rVV10, VASP also relaxed the states that are stable or nearly so in a larger supercell, of 96 atoms whose images lie 12.7 Å apart, and corrected them likewise. That changed their energies by 0.00 eV at +1, +0.02 eV at 0 and +0.05 eV at −1. In that cell they and the perfect crystal were last relaxed with four k-points in place of one, which by itself changed their energies by up to 0.02 eV. The results include those changes, while the structures and the relaxation that follows a capture are the first cell's. Any other charge takes the change of the nearest one that was repeated. Counting from the valence-band top, the first cell alone gave (+1/0) at 0.92 eV; (0/−1) at 1.10 eV.", "At a charge of +1, it has 1 S at 1.38 Å. At a charge of 0, with one unpaired electron and 63% of the atoms' spin on one Mo, it has 1 S at 1.39 Å. At a charge of −1, it has 1 S at 1.42 Å.", "At a charge of 0 the defect can capture a hole from the valence-band top, which frees 0.95 eV. The atoms then rearrange, by 2.4 amu^½ Å in mass-weighted distance, and give 0.55 eV to phonons, so the emission peaks at 0.39 eV. An atom moves by 1.5 Å or more, even to the nearest copy of the final structure. Any error in HSE06's gap passes into these energies. One pair of parabolas doesn't describe so long a move, so the phonons' energy, the Huang–Rhys factor and the barrier can't be trusted. By these energies so much of what the capture frees goes to phonons that it would hardly give light, so its peak and width are only for information. In our tests of an earlier version of this method in GaN, emission peaks were 0.15 to 0.9 eV too low, or 4 to 26% of its gap.", "H is bonded at −1 as it is at +1, so it isn't a hydride there, and the two electrons are on the host.", "H₂ is taken as no richer than at 1000 K and 1 bar, and all else is at 0 K. ", "The charge 0 is stable by only 0.09 eV, which is within this method's error, so it may not be stable at all.", "The chemical potentials rest on energies at 0 K in r²SCAN+rVV10, by our DFT code, of the elements, the host and any competing phases, each relaxed within its symmetry and searched for lower magnetic states in small cells. Those phases were picked from lists of known and predicted crystals by earlier calculations and learned potentials' estimates, so one may have been missed. Unmeasured cells that seem to be only the host with a little of the guest weren't counted."], "on HSE06": ["Our DFT code then relaxed the perfect cell and three of the defect's structures in HSE06, on the same lattice but without dispersion forces. The perfect cell's atoms moved by up to 0.02 Å, which gained 0.12 eV, and the defect's structures were given the same moves beforehand. The valence-band top and the gap of 1.30 eV are HSE06's by our DFT code for the crystal's own cell, whose atoms were relaxed likewise, but on a k-mesh and with its symmetry kept. That narrowed the gap by 0.13 eV.", "At each structure's end our DFT code searched for a lower electronic state, with the net spin free. The atoms were held in that search, so it can miss a state that is lower only once they have moved. For the states that count it found none more than 0.03 eV lower.", "With r²SCAN+rVV10, VASP also relaxed the states that are stable or nearly so in a larger supercell, of 96 atoms whose images lie 12.7 Å apart, and corrected them likewise. That changed their energies by 0.00 eV at +1, +0.02 eV at 0 and +0.05 eV at −1. In that cell they and the perfect crystal were last relaxed with four k-points in place of one, which by itself changed their energies by up to 0.02 eV. HSE06 wasn't run in that cell, and its energies at those charges are given the same changes. Any other charge takes the change of the nearest one that was repeated.", "As the Fermi level rises through the gap, the defect's charge goes from +1 to 0, then −1. (+1/0) lies 0.90 eV above the valence-band top and 0.40 eV below the conduction-band bottom. (0/−1) lies 1.10 eV above the valence-band top and 0.19 eV below the conduction-band bottom.", "Counting from the valence-band top, the study from r²SCAN+rVV10's energies, in HSE06's gap of 1.43 eV on r²SCAN's structure, has (+1/0) at 0.95 eV; (0/−1) at 1.12 eV.", "At a charge of +1, it has 1 S at 1.36 Å. At a charge of 0, with one unpaired electron and 56% of the atoms' spin on one Mo, it has 1 S at 1.37 Å. At a charge of −1, it has 1 S at 1.40 Å.", "The defect's own relaxation in HSE06 gained 0.02 eV at +1, 0.01 eV at 0 and 0.02 eV at −1.", "From H₂ gas at 1000 K and 1 bar, whatever else that would form, H⁺ costs 1.43 eV with the Fermi level at the valence-band top.", "At a charge of 0 the defect can capture a hole from the valence-band top, which frees 0.90 eV. The atoms then rearrange, by 2.6 amu^½ Å in mass-weighted distance, and give 0.67 eV to phonons, so the emission peaks at 0.23 eV. An atom moves by 1.5 Å or more, even to the nearest copy of the final structure. Any error in HSE06's gap passes into these energies. One pair of parabolas doesn't describe so long a move, so the phonons' energy, the Huang–Rhys factor and the barrier can't be trusted. By these energies so much of what the capture frees goes to phonons that it would hardly give light, so its peak and width are only for information. This hybrid's light, as it's calculated here, wasn't checked against measurement.", "The charge 0 is stable by only 0.10 eV, which is within this method's error, so it may not be stable at all."], "on DD-RSH-CAM": ["Our DFT code then relaxed the perfect cell and three of the defect's structures in DD-RSH-CAM, on the same lattice but without dispersion forces. The perfect cell's atoms moved by up to 0.02 Å, which gained 0.13 eV, and the defect's structures were given the same moves beforehand. The valence-band top and the gap of 1.32 eV are DD-RSH-CAM's by our DFT code for the crystal's own cell, whose atoms were relaxed likewise, but on a k-mesh and with its symmetry kept. That narrowed the gap by 0.13 eV. DD-RSH-CAM's share of exact exchange falls from 100% at short range to 8% at long range, which is the inverse of the crystal's electronic permittivity, and is half way between at 0.3 Å. Where a band edge is made of d levels whose shell isn't full, DD-RSH-CAM's gap can be far too wide: by 1 to 3 eV in the monoxides from MnO to NiO (Liu et al., 2020, J. Phys.: Condens. Matter 32, 015502). In our tests it is 0.7 eV too wide in TiO₂, whose shell is empty, and in LiCoO₂, whose cobalt has no moment, it is 6.5 eV where HSE06 gives 4.2.", "At each structure's end our DFT code searched for a lower electronic state, with the net spin free. The atoms were held in that search, so it can miss a state that is lower only once they have moved. For the states that count it found none more than 0.03 eV lower.", "With r²SCAN+rVV10, VASP also relaxed the states that are stable or nearly so in a larger supercell, of 96 atoms whose images lie 12.7 Å apart, and corrected them likewise. That changed their energies by 0.00 eV at +1, +0.02 eV at 0 and +0.05 eV at −1. In that cell they and the perfect crystal were last relaxed with four k-points in place of one, which by itself changed their energies by up to 0.02 eV. DD-RSH-CAM wasn't run in that cell, and its energies at those charges are given the same changes. Any other charge takes the change of the nearest one that was repeated.", "As the Fermi level rises through the gap, the defect's charge goes from +1 to 0, then −1. (+1/0) lies 0.88 eV above the valence-band top and 0.44 eV below the conduction-band bottom. (0/−1) lies 1.09 eV above the valence-band top and 0.23 eV below the conduction-band bottom.", "Counting from the valence-band top, the study from r²SCAN+rVV10's energies, in HSE06's gap of 1.4 eV, has (+1/0) at 0.95 eV; (0/−1) at 1.12 eV. That puts (+1/0) 0.48 eV and (0/−1) 0.30 eV below HSE06's conduction-band bottom.", "At a charge of +1, it has 1 S at 1.36 Å. At a charge of 0, with one unpaired electron and 57% of the atoms' spin on one Mo, it has 1 S at 1.38 Å. At a charge of −1, it has 1 S at 1.41 Å.", "The defect's own relaxation in DD-RSH-CAM gained 0.02 eV at +1, 0.01 eV at 0 and 0.02 eV at −1.", "From H₂ gas at 1000 K and 1 bar, whatever else that would form, H⁺ costs 1.40 eV with the Fermi level at the valence-band top.", "At a charge of 0 the defect can capture a hole from the valence-band top, which frees 0.88 eV. The atoms then rearrange, by 2.6 amu^½ Å in mass-weighted distance, and give 0.67 eV to phonons, so the emission peaks at 0.21 eV. An atom moves by 1.5 Å or more, even to the nearest copy of the final structure. Any error in DD-RSH-CAM's gap passes into these energies. One pair of parabolas doesn't describe so long a move, so the phonons' energy, the Huang–Rhys factor and the barrier can't be trusted. By these energies so much of what the capture frees goes to phonons that it would hardly give light, so its peak and width are only for information. This hybrid's light, as it's calculated here, wasn't checked against measurement.", "The charge 0 is stable by only 0.11 eV, which is within this method's error, so it may not be stable at all."]}, "run_times": ["HSE06 single point, with a search for lower states, in our DFT code, 2 runs (48 to 49 atoms): 113 to 263 s each on 8 vCPUs (AMD EPYC, Intel Xeon).", "HSE06 relaxation, with a search for lower states, in our DFT code, 5 runs (48 to 49 atoms): 288 to 1,063 s each on 8 vCPUs (AMD EPYC, Intel Xeon).", "HSE06 band edges of the host in our DFT code, 2 runs (3 atoms): 21 to 26 s each on 16 vCPUs (Intel Xeon).", "HSE06 relaxation of the host's own cell in our DFT code (3 atoms): 12 s on 8 vCPUs (AMD EPYC).", "DD-RSH-CAM single point, with a search for lower states, in our DFT code, 2 runs (48 to 49 atoms): 233 to 337 s each on 8 vCPUs (AMD EPYC, Intel Xeon).", "DD-RSH-CAM relaxation, with a search for lower states, in our DFT code, 5 runs (48 to 49 atoms): 166 to 832 s each on 8 vCPUs (AMD EPYC, Intel Xeon).", "DD-RSH-CAM band edges of the host in our DFT code, 2 runs (3 atoms): 18 to 34 s each on 16 vCPUs (AMD EPYC, Intel Xeon).", "DD-RSH-CAM relaxation of the host's own cell in our DFT code (3 atoms): 15 s on 8 vCPUs (Intel Xeon).", "HSE06 single point of a reference in our DFT code (2 atoms): 5 s on 8 vCPUs (AMD EPYC).", "DD-RSH-CAM single point of a reference in our DFT code (2 atoms): 9 s on 8 vCPUs (AMD EPYC).", "r²SCAN+rVV10 single point, with a search for lower states, in our DFT code, 4 runs (48 to 49 atoms): 51 to 97 s each on 8 vCPUs (AMD EPYC, Intel Xeon).", "r²SCAN+rVV10 single point of a reference in our DFT code (2 atoms): 4 s on 8 vCPUs (AMD EPYC).", "G₀W₀ of the host in our DFT code (3 atoms): 39 s on 16 vCPUs (Intel Xeon).", "G₀W₀ of a doped supercell in our DFT code, 2 runs (49 atoms): 51 s each on 16 vCPUs (AMD EPYC, Intel Xeon)."]}